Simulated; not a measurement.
{"material": "amorphous SiO₂/largely crystalline HfO₂ with an oxide layer of 50% Ge and 50% La", "family": "dipole layers between amorphous silica and largely crystalline hafnia", "design": {"dopant": "Ge", "codopant": "La", "share": 50}, "added_cations_1e14_per_cm2": {"Ge": 3.63, "La": 3.63}, "method": "Learned potentials made this structure. NEP89 quenched the two films, and PET-MAD relaxed them, and then, with every mass set to 25 u, melted the middle of the stack at 5000 K, held it at 3200 K for 4.5 ps, cooled it to 1400 K in 9 ps and then to 100 K, and relaxed it. r²SCAN at 500 eV (PAW, Γ point, dipole correction) then relaxed it for up to 12 steps, towards 0.12 eV/Å. Atoms tagged 0 stayed where the potentials put them, and those tagged 2 moved as one body. The undoped stacks' and crystalline oxides' values were calculated beforehand in the DFT code, with the same PAW files. A threshold shift is the vacuum step of a blank, which is the same stack with a layer of HfO₂, less this stack's.", "check_against_measurements": "This method missed its check: for six elements, differences between mean shifts were 0.32 V off, where 0.25 was allowed and predicting no change gives 0.44. That supports a large change's direction, and not its size. The other quantities are unchecked. No measured shift was compared for Ge.", "limits": "There is no silicon channel, gate metal or fixed charge, and the layer was put at the interface by hand. The potentials have no explicit long-range electrostatics. PET-MAD's energies favour large dipoles more than r²SCAN's do, so it probably exaggerates differences between layers. The slab's free faces can set its gap. The melt's height is fixed by an assumed volume for each oxide, which the added thickness mostly repeats.", "note": "This is one small glass. Its step scatters from glass to glass by 0.6 to 1.2 V, depending on the layer, so only the mean of many is a prediction. A state's shares are as the DFT code divides it among the atoms, and another division would give other shares.", "zero_of_the_shifts": "The blank only adds HfO₂ to HfO₂, which should shift nothing, yet its vacuum step lies 0.26 ± 0.05 V from that of the stack with no layer, for an unknown cause. So the zero of these shifts is unsure by about that much, and those from the blank were mostly more negative than the measured ones.", "threshold_shift_of_all_cells_V": {"mean": -0.325, "standard_error": 0.071, "cells": 128, "mean_from_the_stack_with_no_layer": -0.06}, "r2SCAN": {"vacuum_step_hafnia_less_silica_eV": -0.82, "slab_gap_eV": 4.137, "highest_filled_state_shares": {"O": 0.96, "Si": 0.0, "Hf": 0.04, "La": 0.0, "Ge": 0.0}, "lowest_empty_state_shares": {"O": 0.59, "Si": 0.01, "Hf": 0.2, "La": 0.06, "Ge": 0.14}, "threshold_shift_V": 0.086, "largest_force_left_eV_per_angstrom": 0.107, "dopants": {"Ge": {"effective_coordination_number": 3.97, "oxygen_bond_angstrom": 1.754, "share_of_its_oxygens_on_Si": 0.07, "share_of_its_oxygens_on_Hf": 0.67}, "La": {"effective_coordination_number": 5.45, "oxygen_bond_angstrom": 2.428, "share_of_its_oxygens_on_Si": 0.4, "share_of_its_oxygens_on_Hf": 0.5}}, "Si_O_Si_bridges": 44, "oxygens_on_one_Si": 8, "O_O_bonds": 0}, "structure_from_the_learned_potentials": {"cell_angstrom": [10.5, 10.5, 30.0], "elements": "O O Si O O O O O O O Si O O O Si Si O O Si Si O O Si Si O O Si O Si Si O Si Si Si Si Si O Si Si O Si O Si O O O O O Si O O O O O O Si O O O O O O O Si O O Si O O O O O O Hf Hf Hf O O O Hf O O O O O Hf O O O Hf Hf Hf O O O Hf O O O O O Hf O O O O O O O Hf O O O O Hf O Hf O O Hf Hf O O O Hf O O O O O Hf O Hf Hf Hf Hf O Hf O O O Hf O Hf O La O Ge O O O O O O O Ge O O O La O O Ge La La Ge", "tags": "1010001011010010111101101000001110001111111110101111000010000010000101112211222121112211111212222121121221212212111112122111222222211112111222211111111111111111111111", "positions_angstrom": [[8.45, 8.858, 10.246], [10.096, 2.97, 6.337], [1.15, 9.639, 11.459], [10.276, 7.886, 8.46], [8.275, 9.634, 7.816], [0.673, 5.413, 7.578], [0.089, 3.389, 11.224], [6.567, 9.819, 5.672], [1.156, 6.305, 10.028], [10.366, 8.696, 12.008], [7.968, 6.648, 6.686], [6.26, 6.09, 13.42], [10.433, 0.871, 7.881], [6.603, 4.826, 8.678], [6.418, 7.175, 12.288], [10.237, 1.318, 6.326], [6.544, 2.375, 15.401], [9.84, 4.953, 13.222], [7.881, 1.504, 11.901], [2.276, 5.493, 10.874], [8.426, 7.992, 5.83], [3.74, 2.204, 11.412], [5.245, 2.673, 11.895], [3.906, 7.888, 8.236], [3.542, 6.438, 11.17], [9.047, 0.356, 5.702], [1.273, 0.52, 8.712], [5.052, 3.951, 6.856], [8.095, 9.594, 6.204], [8.754, 8.41, 8.768], [5.728, 3.965, 11.063], [3.856, 8.023, 11.211], [3.14, 2.66, 9.951], [2.573, 0.771, 6.172], [4.541, 2.48, 7.307], [5.128, 10.182, 6.337], [1.192, 0.466, 12.298], [0.504, 3.992, 12.673], [8.757, 9.043, 11.803], [7.853, 7.961, 12.591], [6.748, 4.98, 10.284], [5.16, 8.246, 12.151], [5.057, 3.001, 15.1], [2.742, 4.214, 10.02], [1.705, 5.09, 12.337], [2.347, 10.496, 7.608], [6.24, 1.416, 11.722], [4.578, 6.407, 8.087], [9.263, 3.375, 10.286], [8.519, 1.942, 10.449], [6.498, 6.488, 10.798], [8.25, 4.574, 10.732], [7.896, 7.128, 8.255], [5.435, 1.147, 7.019], [3.135, 2.264, 6.511], [9.962, 4.317, 7.299], [8.416, 0.024, 12.274], [4.354, 2.448, 8.913], [2.32, 7.533, 7.997], [6.473, 6.124, 6.328], [8.878, 5.3, 6.576], [1.109, 0.936, 5.491], [4.116, 8.532, 9.702], [0.96, 6.769, 8.472], [9.624, 3.639, 8.746], [4.681, 8.892, 7.222], [5.628, 5.337, 7.479], [1.865, 1.809, 9.486], [3.78, 10.468, 5.413], [8.739, 6.312, 15.309], [3.78, 2.193, 15.591], [0.998, 9.898, 9.857], [5.714, 5.803, 22.577], [6.969, 2.301, 24.158], [1.202, 5.877, 17.309], [5.598, 2.274, 20.482], [8.438, 5.805, 22.763], [5.715, 2.301, 22.576], [5.677, 0.552, 24.533], [0.654, 5.651, 20.471], [5.676, 7.558, 24.532], [7.71, 0.918, 17.479], [7.512, 3.914, 17.466], [2.03, 1.933, 19.277], [0.422, 4.053, 24.524], [9.554, 7.553, 23.051], [6.524, 7.402, 16.548], [4.984, 7.545, 20.805], [4.388, 4.111, 20.909], [3.026, 3.807, 19.16], [0.46, 2.297, 20.432], [6.972, 9.3, 24.158], [4.465, 0.568, 20.953], [3.19, 2.304, 22.772], [5.718, 9.298, 22.575], [9.552, 4.053, 23.05], [0.423, 0.552, 24.525], [0.633, 7.536, 16.463], [8.439, 9.302, 22.764], [2.165, 5.927, 19.147], [10.183, 5.348, 18.62], [4.302, 7.556, 23.062], [4.613, 2.57, 18.761], [8.119, 7.551, 24.581], [2.864, 4.053, 24.584], [4.105, 9.851, 15.449], [5.676, 4.055, 24.533], [9.737, 4.133, 20.906], [8.117, 4.053, 24.577], [1.714, 9.302, 24.158], [6.905, 3.863, 20.362], [0.422, 7.553, 24.525], [9.339, 2.829, 15.845], [9.105, 9.006, 15.507], [5.653, 5.69, 20.421], [6.892, 0.834, 20.185], [0.81, 3.012, 15.776], [0.465, 5.797, 22.568], [1.987, 3.848, 17.379], [1.716, 5.801, 24.157], [6.971, 5.803, 24.158], [9.807, 0.689, 20.906], [10.163, 10.118, 18.245], [1.174, 0.979, 15.874], [9.553, 0.554, 23.052], [3.187, 9.306, 22.772], [2.863, 0.554, 24.587], [3.188, 5.805, 22.771], [0.462, 2.301, 22.57], [8.119, 0.552, 24.58], [4.303, 0.554, 23.064], [7.5, 6.165, 19.6], [0.335, 9.641, 16.52], [8.668, 0.432, 19.224], [5.666, 9.501, 20.34], [4.304, 4.056, 23.061], [8.984, 7.656, 17.856], [5.094, 6.102, 16.774], [7.706, 9.053, 19.836], [0.464, 9.298, 22.57], [8.435, 2.302, 22.764], [1.716, 2.303, 24.156], [2.862, 7.553, 24.586], [8.478, 4.227, 19.18], [5.048, 3.057, 13.458], [0.182, 6.974, 14.169], [0.837, 5.058, 15.514], [7.816, 2.388, 16.641], [5.176, 4.535, 15.622], [3.343, 6.922, 16.266], [2.543, 8.806, 11.784], [4.928, 9.556, 18.595], [1.725, 3.962, 20.721], [9.451, 2.426, 18.991], [8.225, 2.597, 12.985], [8.551, 7.577, 19.514], [1.715, 8.945, 14.641], [1.116, 2.939, 13.768], [9.808, 7.295, 20.702], [2.714, 0.683, 13.899], [4.774, 5.414, 18.581], [2.22, 9.303, 17.341], [8.237, 7.67, 16.262], [7.746, 4.496, 14.125], [3.664, 0.653, 17.68], [2.968, 8.623, 15.882]]}, "structure_after_r2SCAN": {"cell_angstrom": [10.5, 10.5, 30.0], "elements": "O O Si O O O O O O O Si O O O Si Si O O Si Si O O Si Si O O Si O Si Si O Si Si Si Si Si O Si Si O Si O Si O O O O O Si O O O O O O Si O O O O O O O Si O O Si O O O O O O Hf Hf Hf O O O Hf O O O O O Hf O O O Hf Hf Hf O O O Hf O O O O O Hf O O O O O O O Hf O O O O Hf O Hf O O Hf Hf O O O Hf O O O O O Hf O Hf Hf Hf Hf O Hf O O O Hf O Hf O La O Ge O O O O O O O Ge O O O La O O Ge La La Ge", "tags": "1010001011010010111101101000001110001111111110101111000010000010000101112211222121112211111212222121121221212212111112122111222222211112111222211111111111111111111111", "positions_angstrom": [[8.454, 8.906, 10.233], [10.096, 2.97, 6.337], [1.153, 9.701, 11.476], [10.276, 7.886, 8.46], [8.275, 9.634, 7.816], [0.673, 5.413, 7.578], [0.038, 3.486, 11.287], [6.567, 9.819, 5.672], [1.14, 6.309, 10.028], [10.333, 8.816, 12.039], [7.968, 6.648, 6.686], [6.224, 6.154, 13.353], [10.433, 0.871, 7.881], [6.603, 4.826, 8.678], [6.396, 7.253, 12.242], [10.237, 1.318, 6.326], [6.438, 2.753, 15.495], [9.821, 5.188, 13.226], [7.856, 1.614, 11.962], [2.278, 5.507, 10.864], [8.426, 7.992, 5.83], [3.725, 2.298, 11.429], [5.198, 2.802, 11.961], [3.906, 7.888, 8.236], [3.539, 6.467, 11.139], [9.047, 0.356, 5.702], [1.273, 0.52, 8.712], [5.052, 3.951, 6.856], [8.095, 9.594, 6.204], [8.754, 8.41, 8.768], [5.719, 4.064, 11.1], [3.821, 8.057, 11.2], [3.135, 2.686, 9.945], [2.573, 0.771, 6.172], [4.541, 2.48, 7.307], [5.128, 10.182, 6.337], [1.237, 0.554, 12.272], [0.446, 4.156, 12.717], [8.728, 9.136, 11.787], [7.822, 8.049, 12.572], [6.736, 5.049, 10.28], [5.132, 8.308, 12.121], [4.918, 3.288, 15.156], [2.736, 4.244, 9.977], [1.74, 5.101, 12.333], [2.347, 10.496, 7.608], [6.211, 1.555, 11.84], [4.578, 6.407, 8.087], [9.246, 3.445, 10.302], [8.468, 2.037, 10.494], [6.495, 6.576, 10.747], [8.248, 4.667, 10.716], [7.896, 7.128, 8.255], [5.435, 1.147, 7.019], [3.135, 2.264, 6.511], [9.962, 4.317, 7.299], [8.367, 0.106, 12.267], [4.354, 2.448, 8.913], [2.32, 7.533, 7.997], [6.473, 6.124, 6.328], [8.878, 5.3, 6.576], [1.109, 0.936, 5.491], [4.092, 8.564, 9.69], [0.96, 6.769, 8.472], [9.624, 3.639, 8.746], [4.681, 8.892, 7.222], [5.628, 5.337, 7.479], [1.866, 1.821, 9.478], [3.78, 10.468, 5.413], [8.515, 6.573, 15.374], [3.674, 2.447, 15.686], [0.99, 9.914, 9.866], [5.538, 6.243, 22.727], [6.792, 2.741, 24.308], [1.045, 6.197, 17.422], [5.414, 2.687, 20.626], [8.261, 6.245, 22.914], [5.538, 2.742, 22.726], [5.5, 0.992, 24.683], [0.479, 6.081, 20.601], [5.499, 7.998, 24.683], [7.559, 1.307, 17.626], [7.309, 4.291, 17.632], [1.826, 2.331, 19.455], [0.246, 4.494, 24.675], [9.377, 7.993, 23.202], [6.276, 7.701, 16.567], [4.792, 7.966, 20.954], [4.198, 4.529, 21.051], [2.84, 4.194, 19.322], [0.261, 2.729, 20.598], [6.794, 9.74, 24.308], [4.287, 0.996, 21.113], [3.013, 2.744, 22.923], [5.541, 9.738, 22.725], [9.375, 4.493, 23.2], [0.246, 0.993, 24.676], [0.407, 7.83, 16.596], [8.262, 9.742, 22.915], [1.996, 6.283, 19.258], [10.008, 5.746, 18.759], [4.125, 7.996, 23.213], [4.408, 2.938, 18.914], [7.942, 7.992, 24.732], [2.687, 4.494, 24.735], [3.887, 10.118, 15.624], [5.499, 4.496, 24.684], [9.552, 4.572, 21.055], [7.94, 4.493, 24.727], [1.537, 9.742, 24.308], [6.717, 4.28, 20.508], [0.245, 7.993, 24.676], [9.174, 3.198, 16.001], [8.91, 9.276, 15.583], [5.463, 6.114, 20.553], [6.714, 1.248, 20.333], [0.644, 3.328, 15.911], [0.288, 6.237, 22.719], [1.82, 4.16, 17.503], [1.539, 6.241, 24.307], [6.794, 6.243, 24.308], [9.626, 1.113, 21.06], [9.924, 10.4, 18.419], [0.974, 1.279, 16.061], [9.376, 0.994, 23.202], [3.01, 9.746, 22.923], [2.686, 0.994, 24.738], [3.011, 6.245, 22.921], [0.285, 2.741, 22.721], [7.942, 0.992, 24.73], [4.126, 0.994, 23.214], [7.317, 6.583, 19.774], [0.079, 9.933, 16.69], [8.483, 0.834, 19.388], [5.476, 9.922, 20.489], [4.127, 4.496, 23.211], [8.703, 8.002, 17.926], [4.901, 6.362, 16.858], [7.512, 9.454, 19.974], [0.287, 9.739, 22.721], [8.258, 2.742, 22.914], [1.539, 2.743, 24.307], [2.685, 7.994, 24.736], [8.29, 4.644, 19.335], [4.946, 3.228, 13.508], [-0.019, 7.259, 14.295], [0.668, 5.36, 15.621], [7.642, 2.781, 16.8], [4.937, 4.833, 15.654], [3.12, 7.194, 16.448], [2.498, 8.803, 11.79], [4.724, 10.002, 18.757], [1.535, 4.384, 20.874], [9.264, 2.838, 19.152], [8.259, 2.687, 13.05], [8.37, 7.992, 19.612], [1.52, 9.209, 14.776], [0.97, 3.139, 13.898], [9.634, 7.719, 20.8], [2.5, 0.932, 14.066], [4.619, 5.782, 18.703], [1.971, 9.594, 17.5], [8.002, 7.945, 16.313], [7.715, 4.638, 14.118], [3.381, 1.023, 17.844], [2.739, 8.906, 16.06]]}, "run_times": ["melt and quench of 2 cells with the learned potential PET-MAD, 64 runs (166 atoms): 2,904 to 7,029 s each on 4 vCPUs (AMD EPYC, Intel Xeon).", "r²SCAN relaxation, 128 runs (166 atoms): 100 to 1,535 s each on 16 vCPUs (AMD EPYC, Intel Xeon).", "HSE06 single point, 4 runs (166 atoms): 404 to 807 s each on 16 vCPUs (AMD EPYC, Intel Xeon)."]}